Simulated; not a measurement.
{"formula": "SrMg2Bi2", "space_group": "P-3m1", "property": "point defect", "of": {"defect": "Sr vacancy"}, "method": {"name": "HSE06 supercell at one k-point, with the atoms held where r²SCAN+rVV10 left them after a search in PBEsol, and corrected for its size", "program": "VASP 6.6.1, with our DFT code for the band gap and the permittivities, and pydefect 0.10.1 for the correction"}, "notes": ["Charges from +2 to −2 were calculated, in a supercell of 50 atoms whose images lie 11.5 Å apart. There, at one mean-value k-point, away from Γ, VASP relaxed eleven defect structures with PBEsol, and then, with r²SCAN+rVV10, the best at each charge that the defect held. A relaxation stops, often at its first step in the second functional, once it is predicted to gain under 4 meV more in the first or 8 meV in the second, and that gain is counted. One that runs out of steps may have up to 50 meV left. The size correction (after Kumagai and Oba) uses a static permittivity of 15.0 to 16.3 by axis.", "At a charge of 0 or above, the vacancy's holes can bond the anions around it in many ways. So further starting structures brought those anions together, or moved one towards the empty site. The most promising new structures, if any, were also relaxed in r²SCAN+rVV10, and count where it finds them clearly lower. A still lower one isn't ruled out.", "A shallow level's depth isn't the hybrid's own, since the model takes its mass and permittivity from the study in r²SCAN.", "The remaining notes are on the crystal's structure and ground state.", "The ground state's two gaps alone don't show whether spin–orbit coupling has inverted the bands.", "Without spin–orbit coupling, the gap in r²SCAN+rVV10 of a compound of Pb, Bi or Po can be far wider than the real one, as it is in PbTe and Bi₂Te₃.", "With spin–orbit coupling a gap in r²SCAN+rVV10 is usually too narrow, unless the bands are inverted, so it needn't be nearer the real one than the gap without."], "caution": "Some of these results are doubtful; see the notes after them.", "values": {"host_band_gap_eV": 1.13, "stable_charges": [0, -1, -2], "transition_levels": [{"charges": "0/-1", "above_valence_band_eV": 0.02, "below_conduction_band_eV": 1.1, "kind": "shallow acceptor"}, {"charges": "-1/-2", "above_valence_band_eV": 0.08, "below_conduction_band_eV": 1.04, "kind": "shallow acceptor"}]}, "structure": {"cell": {"a": 4.798, "c": 7.936}, "sites": [["Sr", "1a", 0, 0, 0], ["Mg", "2d", "1/3", "2/3", 0.3742], ["Bi", "2d", "1/3", "2/3", 0.7467]], "relaxed_in": "r²SCAN+rVV10", "starting_structure": "a calculated one from the Materials Project"}, "ground_state": {"method": "r²SCAN+rVV10", "program": "our DFT code", "energy_above_hull_meV_per_atom": 0, "magnetic_order": "none"}, "notes_on_the_results": {"notes": ["VASP then ran HSE06 on two of the defect's structures and on the perfect cell, with the atoms held. Those are the states that were stable in r²SCAN or might become so, and the hybrid hasn't tested any other charge. The valence-band top is the perfect cell's highest level, moved by r²SCAN's step from its k-point to the true top, and the gap of 1.1 eV is HSE06's by our DFT code. These values leave out spin–orbit coupling, which narrows the ground state's gap by 0.57 eV.", "As the Fermi level rises through the gap, the defect's charge goes from 0 to −1, then −2. (0/−1) is shallow: no deeper state of its hole was found, and a hydrogen-like model with a calculated band mass of 0.37 free-electron masses binds it by roughly 0.021 eV. (−1/−2) is shallow: no deeper state of its hole was found, and a hydrogen-like model with a calculated band mass of 0.37 free-electron masses binds it by roughly 0.083 eV. No positive state was found to be stable in the gap.", "Counting from the valence-band top, the study from r²SCAN+rVV10's energies, in the same gap, has (0/−1) shallow, about 0.021 eV from the valence-band top by a hydrogen-like model; (−1/−2) shallow, about 0.083 eV from the valence-band top by a hydrogen-like model.", "At a charge of −2, its 6 nearest Bi (at first 3.42 Å away) move about 0.05 Å inwards, and its 6 nearest Mg (at first 4.06 Å away) move about 0.05 Å inwards.", "In HSE06 some of the charge is in a band at a charge of −1, so that state is left out.", "These further numbers aren't settled. A state at a charge of −1 isn't counted, since some of the charge is in a band. If it is counted, then by HSE06's own states, at −1 and −2, (−1/−2) lies 0.21 eV above the valence-band top. The energy of so spread a hole depends on the cell. At its one k-point, the perfect crystal's highest filled level lies 0.19 eV below the valence-band top, and the hole gains up to 0.08 eV by exchange with itself."], "on_the_method": {"known_error": "This sort of defect wasn't checked systematically, but donors' levels deeper than 0.1 eV were 0.3 eV from measured ones on average, and anion vacancies' 0.5 eV."}}, "run_times": {"this_property": ["Our DFT code, r²SCAN single point, 2 runs (5 atoms): 4 s (75 k-points) and 8 s (288 k-points) on 4 vCPUs (AMD EPYC).", "Our DFT code, r²SCAN single point with band energies, 2 runs (5 atoms, 75 k-points): 6 s (bands at 19 k-points) and 8 s (bands at 68 k-points) on 4 vCPUs (AMD EPYC).", "Our DFT code, HSE06 single point with band energies (5 atoms, 144 k-points, bands at 1 k-point): 36 s on 16 vCPUs (AMD EPYC).", "Our DFT code, r²SCAN single point with band energies (5 atoms, 144 k-points, bands at 4 k-points): 7 s on 4 vCPUs (AMD EPYC).", "Our DFT code, r²SCAN DFPT Γ-point phonons, permittivity and Born charges with their ground state (5 atoms, 196 k-points, 847-point k-mesh for the density and further k-points of its own for the field's response): 48 s on 16 vCPUs (AMD EPYC).", "pydefect, finite-size charge corrections, 10 runs: 2 to 3 s each on 4 vCPUs (AMD EPYC), summing to 21 s.", "Its runs, timed or not, include those on the perfect crystal, and the semilocal search for the defect's structures."]}}